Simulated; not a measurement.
{"formula": "SrPtF6", "space_group": "P-31c", "property": "infrared spectrum", "method": {"name": "r²SCAN, from the harmonic vibrations at Γ and the Born charges", "program": "dft", "known_error": "In our tests of r²SCAN on 200 measured infrared and Raman lines of 41 crystals, half of the frequencies were within 1.6% and nine in ten within 7%, soft ones worst, but no intensity was compared with a measurement."}, "notes": ["By symmetry, the optical modes are 3A1g + 7Eg, seen in Raman spectra alone; 4A2u + 8Eu, seen in infrared spectra alone; and 4A1u + 4A2g, seen in neither.", "Only a few kinds of bond are examined in naming a mode's motion, so it may also stretch others.", "The lines are at their harmonic, transverse frequencies. Stability away from Γ wasn't calculated. Intensities are areas, averaged over directions and for a mole of the formula as it's written. A relative one has the largest as 100, and is null where symmetry forbids the line. Brackets give the direction of the field that is absorbed. Only the main shares of the kinetic energy are given.", "The values leave out spin–orbit coupling.", "The remaining notes are on the crystal's structure and ground state.", "In our tests on compounds of Rh, Ir, Pd, Pt or Au with oxygen or a halogen, the gap in r²SCAN was typically 30 to 50% narrower than HSE06's, which may itself be too wide.", "With spin–orbit coupling a gap in r²SCAN is usually too narrow, so it needn't be nearer the real one than the gap without."], "caution": "Some of these results are doubtful; see the notes after them.", "structure": {"cell": {"a": 5.304, "c": 10.307}, "sites": [["Sr", "2c", "1/3", "2/3", 0.25], ["Pt", "2b", 0, 0, 0], ["F", "12i", 0.0259, 0.3066, 0.6118]], "relaxed_in": "r²SCAN", "starting_structure": "a calculated one from the Alexandria database"}, "values": {"infrared_active_lines": 12, "strongest_line_cm-1": 565, "its_intensity_km_per_mol": 480, "total_intensity_km_per_mol": 1586, "highest_polar_longitudinal_frequency_cm-1": 635, "lines": [{"frequency_cm-1": 47, "symmetry": "Eg", "relative_intensity": null, "raman_active": true, "kinetic_energy": "F 66%, Sr 34%", "motion": "turns PtF₆ groups"}, {"frequency_cm-1": 58, "symmetry": "A2g", "relative_intensity": null, "raman_active": false, "kinetic_energy": "F 60%, Sr 40%", "motion": "turns PtF₆ groups"}, {"frequency_cm-1": 66, "symmetry": "Eu (⊥ c)", "relative_intensity": 0, "raman_active": false, "kinetic_energy": "Pt 65%, F 35%", "motion": "shifts PtF₆ groups"}, {"frequency_cm-1": 85, "symmetry": "Eg", "relative_intensity": null, "raman_active": true, "kinetic_energy": "F 97%", "motion": "turns PtF₆ groups"}, {"frequency_cm-1": 90, "symmetry": "A1u", "relative_intensity": null, "raman_active": false, "kinetic_energy": "Pt 66%, F 34%", "motion": "shifts PtF₆ groups"}, {"frequency_cm-1": 127, "symmetry": "Eu (⊥ c)", "relative_intensity": 27, "raman_active": false, "kinetic_energy": "Sr 72%, Pt 15%"}, {"frequency_cm-1": 130, "symmetry": "Eg", "relative_intensity": null, "raman_active": true, "kinetic_energy": "F 50%, Sr 50%"}, {"frequency_cm-1": 132, "symmetry": "A2u (∥ c)", "relative_intensity": 17, "raman_active": false, "kinetic_energy": "Sr 66%, F 24%"}, {"frequency_cm-1": 155, "symmetry": "A1g", "relative_intensity": null, "raman_active": true, "kinetic_energy": "F 100%", "motion": "turns PtF₆ groups"}, {"frequency_cm-1": 161, "symmetry": "A2g", "relative_intensity": null, "raman_active": false, "kinetic_energy": "F 79%, Sr 21%", "motion": "bends PtF₆ groups"}, {"frequency_cm-1": 219, "symmetry": "Eg", "relative_intensity": null, "raman_active": true, "kinetic_energy": "F 100%", "motion": "bends PtF₆ groups"}, {"frequency_cm-1": 219, "symmetry": "Eu (⊥ c)", "relative_intensity": 0, "raman_active": false, "kinetic_energy": "F 93%", "motion": "bends PtF₆ groups"}, {"frequency_cm-1": 224, "symmetry": "A1g", "relative_intensity": null, "raman_active": true, "kinetic_energy": "F 100%", "motion": "bends PtF₆ groups"}, {"frequency_cm-1": 232, "symmetry": "Eu (⊥ c)", "relative_intensity": 0, "raman_active": false, "kinetic_energy": "F 92%", "motion": "bends PtF₆ groups"}, {"frequency_cm-1": 233, "symmetry": "Eg", "relative_intensity": null, "raman_active": true, "kinetic_energy": "F 88%", "motion": "bends PtF₆ groups"}, {"frequency_cm-1": 253, "symmetry": "A2u (∥ c)", "relative_intensity": 0, "raman_active": false, "kinetic_energy": "F 76%, Pt 22%", "motion": "bends PtF₆ groups"}, {"frequency_cm-1": 258, "symmetry": "A2g", "relative_intensity": null, "raman_active": false, "kinetic_energy": "F 62%, Sr 38%"}, {"frequency_cm-1": 264, "symmetry": "A1u", "relative_intensity": null, "raman_active": false, "kinetic_energy": "F 84%, Pt 16%", "motion": "bends PtF₆ groups"}, {"frequency_cm-1": 275, "symmetry": "A2u (∥ c)", "relative_intensity": 15, "raman_active": false, "kinetic_energy": "F 91%", "motion": "bends PtF₆ groups"}, {"frequency_cm-1": 281, "symmetry": "A1u", "relative_intensity": null, "raman_active": false, "kinetic_energy": "F 100%", "motion": "bends PtF₆ groups"}, {"frequency_cm-1": 288, "symmetry": "Eu (⊥ c)", "relative_intensity": 2, "raman_active": false, "kinetic_energy": "F 89%", "motion": "bends PtF₆ groups"}, {"frequency_cm-1": 293, "symmetry": "Eu (⊥ c)", "relative_intensity": 19, "raman_active": false, "kinetic_energy": "F 85%", "motion": "bends PtF₆ groups"}, {"frequency_cm-1": 557, "symmetry": "Eu (⊥ c)", "relative_intensity": 57, "raman_active": false, "kinetic_energy": "F 82%, Pt 18%", "motion": "stretches Pt–F antisymmetrically"}, {"frequency_cm-1": 565, "symmetry": "Eu (⊥ c)", "relative_intensity": 100, "raman_active": false, "kinetic_energy": "F 82%, Pt 18%", "motion": "stretches Pt–F antisymmetrically"}, {"frequency_cm-1": 568, "symmetry": "A2u (∥ c)", "relative_intensity": 93, "raman_active": false, "kinetic_energy": "F 81%, Pt 19%", "motion": "stretches Pt–F antisymmetrically"}, {"frequency_cm-1": 584, "symmetry": "Eg", "relative_intensity": null, "raman_active": true, "kinetic_energy": "F 100%", "motion": "stretches Pt–F antisymmetrically"}, {"frequency_cm-1": 587, "symmetry": "Eg", "relative_intensity": null, "raman_active": true, "kinetic_energy": "F 100%", "motion": "stretches Pt–F antisymmetrically"}, {"frequency_cm-1": 610, "symmetry": "A2g", "relative_intensity": null, "raman_active": false, "kinetic_energy": "F 99%", "motion": "stretches Pt–F symmetrically"}, {"frequency_cm-1": 610, "symmetry": "A1g", "relative_intensity": null, "raman_active": true, "kinetic_energy": "F 100%", "motion": "stretches Pt–F symmetrically"}, {"frequency_cm-1": 633, "symmetry": "A1u", "relative_intensity": null, "raman_active": false, "kinetic_energy": "F 83%, Pt 17%", "motion": "stretches Pt–F antisymmetrically"}]}, "ground_state": {"method": "r²SCAN", "program": "dft", "energy_above_hull_meV_per_atom": 36, "magnetic_order": "none"}, "notes_on_the_results": {"notes": ["The second strongest line, at 568 cm⁻¹, is 93% as strong as the strongest, so a small error could make them change places.", "The Born charges, as means over directions and each element's atoms, are 2.67 for Sr, 2.95 for Pt and −0.94 for F. A line's dipole needn't follow from the mean Born charges, since their principal values run from −1.87 to −0.43 for F.", "The remaining notes are on the crystal's structure and ground state.", "The crystal lies 36 meV per atom above another structure of this formula, one from our own calculations in space group R-3."]}, "run_times": {"this_property": ["r²SCAN DFPT Γ-point phonons, permittivity and Born charges with their ground state (16 atoms, 48 k-points, further k-points of its own for the field's response): 26 s on 16 vCPUs (AMD EPYC)."]}}